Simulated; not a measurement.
{"material": "amorphous Hf₂Ta₂O₉ on 4H-SiC", "family": "amorphous insulators on GaN and silicon carbide", "design": {"channel": "4H-SiC", "host": "Hf", "guest": "Ta", "share": 0.5, "nitrogen": 0}, "what": "one cell of amorphous Hf₂Ta₂O₉", "formula": "Hf16Ta16O72", "method": "Quenched from the melt with the learned potential PET-MAD, which also gave the vibrations, and relaxed with its cell in r²SCAN (our DFT code). The gap with vibrations is from one snapshot, so its difference from the gap at rest is noisy. A gap is at Γ. It passes over one filled level for every 20 anions, and up to as many empty ones that are spread over fewer than ten atoms. The optical permittivity is from r²SCAN in VASP.", "check_against_measurements": {"summary": "Barriers for holes were compared with 18 photoemission values from three groups, mostly of simple oxides on GaN. A change of insulator within one group's values was 0.63 eV off, against 1.03 eV for predicting no change, but among the metal oxides alone it was hardly better than predicting no change. Barriers for electrons failed the same check (1.6 eV off, no better than no change), and oxynitrides, the interface's own dipole and the other properties are unchecked.", "properties": {"barrier for holes": {"bar": "missed, with an error in a change of 0.63 eV, where 0.5 was allowed and predicting no change gives 1.03", "least_change_taken_as_resolved": "0.65 eV"}}, "failed": {"barrier for electrons": "an error in a change of 1.63 eV, against a bar of 0.50 and 1.60 for predicting no change"}}, "caveats": ["The hybrid's gaps of these glasses can miss those of real films by about 2 eV either way. Silica's is 9.9 eV against a measured 8.9 (Afanas'ev and Stesmans, 2000), and MgO's barriers on GaN are 2.3 eV for holes and 0.1 for electrons, against a measured 1.2 and 2.8 (Supardan and colleagues, 2019)."], "caution": "Some of these results are doubtful; see the notes after them.", "quench_ps": 14.4, "partly_crystallised": false, "density_g_cm3": 7.466, "optical_permittivity_zz": 3.847, "gap_ev": {"r2scan": 4.182, "hse06": 5.287, "dielectric_dependent_pbe0": 6.153, "dielectric_dependent_pbe0_with_vibrations": 6.089}, "cations": {"Hf": {"anions_around": 6.062, "median_bond_angstrom": 2.108}, "Ta": {"anions_around": 5.438, "median_bond_angstrom": 1.937}}, "largest_force_left_ev_angstrom": 0.018, "structure_from_learned_potential": {"lattice_angstrom": [[11.509, 0.0, 0.0], [0.0, 11.509, 0.0], [0.0, 0.0, 11.509]], "sites_fractional": [["O", 0.4675, 0.7072, 0.4104], ["Hf", 0.8318, 0.4965, 0.4513], ["Ta", 0.8238, 0.806, 0.3308], ["Hf", 0.2559, 0.9084, 0.2023], ["O", 0.7305, 0.5453, 0.0029], ["O", 0.0718, 0.3879, 0.1681], ["O", 0.8649, 0.9757, 0.9215], ["Hf", 0.516, 0.3916, 0.3196], ["Hf", 0.7819, 0.233, 0.6246], ["O", 0.2253, 0.5691, 0.3161], ["O", 0.8605, 0.8865, 0.1842], ["O", 0.9254, 0.2703, 0.9466], ["Hf", 0.3319, 0.0383, 0.6168], ["Ta", 0.3123, 0.3094, 0.5827], ["O", 0.7928, 0.3524, 0.7748], ["O", 0.4906, 0.6078, 0.611], ["O", 0.3449, 0.0655, 0.2326], ["O", 0.5536, 0.9353, 0.9286], ["Ta", 0.3537, 0.2092, 0.1654], ["O", 0.3181, 0.3233, 0.2833], ["Ta", 0.3555, 0.6651, 0.2938], ["Hf", 0.7573, 0.9661, 0.5815], ["O", 0.4359, 0.4038, 0.4913], ["O", 0.9894, 0.0597, 0.4857], ["O", 0.6397, 0.0354, 0.6936], ["O", 0.8443, 0.3357, 0.5097], ["O", 0.0629, 0.9794, 0.7743], ["O", 0.432, 0.5364, 0.2207], ["O", 0.7412, 0.2573, 0.1691], ["Hf", 0.0597, 0.2605, 0.0606], ["O", 0.9295, 0.5659, 0.6019], ["O", 0.7328, 0.7037, 0.2291], ["Ta", 0.5051, 0.772, 0.5614], ["O", 0.6909, 0.149, 0.9314], ["O", 0.3513, 0.4353, 0.9899], ["O", 0.7213, 0.5375, 0.5989], ["O", 0.6314, 0.4788, 0.1919], ["Hf", 0.9709, 0.9409, 0.0734], ["O", 0.7641, 0.8549, 0.764], ["O", 0.8109, 0.6827, 0.4481], ["O", 0.1211, 0.3362, 0.9028], ["O", 0.3086, 0.9452, 0.0286], ["Ta", 0.489, 0.6339, 0.7923], ["O", 0.8635, 0.0673, 0.6883], ["O", 0.9034, 0.507, 0.8673], ["O", 0.2011, 0.412, 0.5095], ["Hf", 0.702, 0.1307, 0.3107], ["O", 0.2548, 0.8002, 0.3572], ["O", 0.6104, 0.0827, 0.1673], ["Hf", 0.1238, 0.8442, 0.4588], ["O", 0.1428, 0.9848, 0.3304], ["O", 0.8495, 0.482, 0.2775], ["Ta", 0.9728, 0.357, 0.8171], ["O", 0.9398, 0.708, 0.7777], ["O", 0.0208, 0.489, 0.4222], ["O", 0.6223, 0.3059, 0.6222], ["O", 0.1105, 0.8671, 0.1318], ["O", 0.4042, 0.1767, 0.5474], ["O", 0.4229, 0.9103, 0.541], ["Hf", 0.2463, 0.4621, 0.8604], ["O", 0.3325, 0.3649, 0.7283], ["O", 0.8724, 0.1264, 0.2965], ["O", 0.6119, 0.3721, 0.9625], ["O", 0.5794, 0.241, 0.3539], ["O", 0.4825, 0.7866, 0.7319], ["Ta", 0.5781, 0.4538, 0.5813], ["Ta", 0.9867, 0.6416, 0.9372], ["Ta", 0.7106, 0.476, 0.8558], ["Ta", 0.6297, 0.2149, 0.0665], ["O", 0.6629, 0.8012, 0.5717], ["O", 0.0272, 0.1009, 0.1361], ["Hf", 0.1505, 0.4118, 0.3191], ["O", 0.6403, 0.4658, 0.4217], ["O", 0.227, 0.2129, 0.0716], ["Hf", 0.5025, 0.483, 0.057], ["O", 0.7028, 0.6327, 0.7916], ["Hf", 0.695, 0.9978, 0.8498], ["O", 0.5132, 0.6222, 0.9533], ["O", 0.5613, 0.4738, 0.7643], ["O", 0.1421, 0.6865, 0.5507], ["Hf", 0.0476, 0.0918, 0.6435], ["O", 0.3585, 0.765, 0.1697], ["O", 0.1793, 0.9617, 0.5773], ["Ta", 0.4137, 0.0142, 0.9363], ["O", 0.4467, 0.1542, 0.0134], ["O", 0.9777, 0.2534, 0.6904], ["O", 0.9084, 0.8523, 0.6125], ["O", 0.2013, 0.183, 0.6265], ["O", 0.4957, 0.3108, 0.1489], ["O", 0.1323, 0.5818, 0.9378], ["Ta", 0.0268, 0.1055, 0.3314], ["O", 0.0015, 0.8123, 0.9429], ["O", 0.3552, 0.0366, 0.7862], ["O", 0.7406, 0.9294, 0.3941], ["Ta", 0.9336, 0.8808, 0.794], ["Ta", 0.087, 0.5369, 0.5708], ["Hf", 0.8048, 0.6931, 0.6502], ["O", 0.9807, 0.8164, 0.3714], ["O", 0.1014, 0.2422, 0.3559], ["O", 0.734, 0.1199, 0.4972], ["O", 0.1009, 0.4668, 0.7238], ["O", 0.9223, 0.6215, 0.0831], ["O", 0.3336, 0.5989, 0.7922], ["Ta", 0.7728, 0.5625, 0.1638]]}, "structure_after_r2scan": {"lattice_angstrom": [[11.912, 0.09, 0.039], [0.09, 11.274, 0.155], [0.039, 0.155, 11.435]], "sites_fractional": [["O", 0.4551, 0.71, 0.4167], ["Hf", 0.8317, 0.495, 0.4553], ["Ta", 0.8268, 0.804, 0.3247], ["Hf", 0.2528, 0.9065, 0.195], ["O", 0.7686, 0.4807, 0.0086], ["O", 0.0695, 0.3882, 0.1621], ["O", 0.8652, 0.9814, 0.9162], ["Hf", 0.5306, 0.3953, 0.3269], ["Hf", 0.7794, 0.225, 0.6369], ["O", 0.2155, 0.5693, 0.3107], ["O", 0.8679, 0.8978, 0.1804], ["O", 0.9424, 0.256, 0.939], ["Hf", 0.3291, 0.0438, 0.6137], ["Ta", 0.3111, 0.3197, 0.5805], ["O", 0.7978, 0.3499, 0.7827], ["O", 0.492, 0.6095, 0.6176], ["O", 0.3443, 0.0604, 0.2343], ["O", 0.553, 0.9367, 0.9258], ["Ta", 0.3461, 0.2083, 0.1665], ["O", 0.2889, 0.3122, 0.2796], ["Ta", 0.345, 0.6629, 0.3021], ["Hf", 0.7604, 0.9612, 0.5816], ["O", 0.4432, 0.4115, 0.4922], ["O", 0.9978, 0.0313, 0.4753], ["O", 0.668, 0.0643, 0.7051], ["O", 0.835, 0.3328, 0.517], ["O", 0.0648, 0.9772, 0.7596], ["O", 0.4246, 0.5275, 0.2361], ["O", 0.723, 0.2617, 0.1784], ["Hf", 0.0699, 0.2611, 0.0539], ["O", 0.9259, 0.562, 0.6046], ["O", 0.7439, 0.7067, 0.2174], ["Ta", 0.5072, 0.7766, 0.5613], ["O", 0.6912, 0.1492, 0.9451], ["O", 0.3408, 0.4343, 0.9954], ["O", 0.7183, 0.5402, 0.6032], ["O", 0.625, 0.4933, 0.1857], ["Hf", 0.9739, 0.9456, 0.0658], ["O", 0.7636, 0.8591, 0.763], ["O", 0.8072, 0.6825, 0.4457], ["O", 0.1274, 0.3359, 0.8957], ["O", 0.3174, 0.9405, 0.0243], ["Ta", 0.4845, 0.6324, 0.7968], ["O", 0.879, 0.0577, 0.678], ["O", 0.9319, 0.5051, 0.8634], ["O", 0.202, 0.4214, 0.5033], ["Hf", 0.7026, 0.1291, 0.3183], ["O", 0.2463, 0.8021, 0.3553], ["O", 0.6101, 0.0743, 0.1794], ["Hf", 0.1128, 0.8585, 0.4489], ["O", 0.1379, 0.9887, 0.3138], ["O", 0.8431, 0.4762, 0.2779], ["Ta", 0.9821, 0.3549, 0.8119], ["O", 0.9379, 0.7125, 0.7774], ["O", 0.0137, 0.4872, 0.4211], ["O", 0.6254, 0.3057, 0.6326], ["O", 0.1138, 0.8726, 0.119], ["O", 0.4, 0.1845, 0.5438], ["O", 0.4307, 0.9206, 0.5438], ["Hf", 0.2431, 0.4687, 0.8611], ["O", 0.3309, 0.3743, 0.7265], ["O", 0.869, 0.1414, 0.3039], ["O", 0.5918, 0.371, 0.9717], ["O", 0.5805, 0.2368, 0.3663], ["O", 0.4883, 0.7889, 0.7343], ["Ta", 0.5813, 0.4555, 0.5858], ["Ta", 0.9913, 0.6444, 0.9344], ["Ta", 0.7042, 0.4588, 0.8642], ["Ta", 0.6189, 0.2096, 0.0766], ["O", 0.6606, 0.8037, 0.572], ["O", 0.0221, 0.1063, 0.1376], ["Hf", 0.1411, 0.4115, 0.3152], ["O", 0.6473, 0.4672, 0.425], ["O", 0.2276, 0.1987, 0.065], ["Hf", 0.485, 0.4804, 0.0666], ["O", 0.721, 0.6181, 0.8074], ["Hf", 0.6977, 0.9977, 0.8601], ["O", 0.526, 0.6143, 0.9565], ["O", 0.56, 0.4747, 0.7684], ["O", 0.13, 0.6938, 0.5456], ["Hf", 0.0534, 0.0943, 0.6277], ["O", 0.3525, 0.7559, 0.1696], ["O", 0.1858, 0.967, 0.5686], ["Ta", 0.4168, 0.0177, 0.9337], ["O", 0.4486, 0.1548, 0.0174], ["O", 0.9791, 0.2537, 0.6816], ["O", 0.9, 0.845, 0.6066], ["O", 0.2027, 0.1917, 0.6236], ["O", 0.4872, 0.3086, 0.1633], ["O", 0.1365, 0.588, 0.9403], ["Ta", 0.0188, 0.1099, 0.3227], ["O", 0.0037, 0.8201, 0.9342], ["O", 0.359, 0.0436, 0.7831], ["O", 0.7467, 0.931, 0.3909], ["Ta", 0.9327, 0.8894, 0.7851], ["Ta", 0.081, 0.5413, 0.5651], ["Hf", 0.8048, 0.6879, 0.6584], ["O", 0.9796, 0.8063, 0.3627], ["O", 0.0842, 0.2438, 0.3713], ["O", 0.7393, 0.1197, 0.5005], ["O", 0.1074, 0.47, 0.7172], ["O", 0.9134, 0.628, 0.074], ["O", 0.3345, 0.6094, 0.8017], ["Ta", 0.7738, 0.5546, 0.1588]]}, "notes_on_the_results": {"known_limit": "Against 12 measured cases on GaN and SiC, ten of this method's conduction edges were within about 0.8 eV, as often high as low. MgO's was about 3 eV too low, and that of an oxide of Al and Ti 1.5 eV too high. So a change in the barrier for electrons between insulators was no better than predicting none. "}, "run_times": ["r²SCAN and HSE06 on the channel's crystal in our DFT code (8 atoms): 8 s on 16 vCPUs (Intel Xeon).", "melt, quench and vibrations of the glass with PET-MAD, 6 runs (104 atoms): 1,534 to 1,599 s each on 4 vCPUs (AMD EPYC).", "r²SCAN relaxation of the glass in our DFT code, 6 runs (104 atoms): 231 to 659 s each on 16 vCPUs (AMD EPYC, Intel Xeon).", "levels of the glass in our DFT code, once with HSE06 and twice with dielectric-dependent PBE0, 6 runs (104 atoms): 315 to 992 s each on 16 vCPUs (AMD EPYC, Intel Xeon).", "melt and quench of the insulator on the channel with PET-MAD, 10 runs (271 atoms): 1,010 to 1,576 s each on 16 vCPUs (AMD EPYC).", "r²SCAN relaxation of the stack in our DFT code, 10 runs (367 atoms): 183 to 629 s each on 16 vCPUs (AMD EPYC, Intel Xeon)."]}